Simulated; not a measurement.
{"subject": "A step of wet etching: the Zr–N bond of Zr(OH)₃–NH₂, attacked in water by HCl, with 3 further water molecules", "context": "The cluster is a free molecule that stands for one site of the oxidised surface of a nitride of Zr, with no lattice to hold it. A metal starts with at most four neighbours here, fewer than it has in many solids, and so may react far more easily than its film. Its levels include its uptake of water, which is taken to be fast, so they aren't like for like with a nonmetal's. It can take up only the case's own few waters, which it shares with any second metal, so it may still have too few. The etchant is met in hydrochloric acid and the SC-2 clean. Clusters and etchants are crossed systematically, so this needn't be a workable etch, and one step's rate isn't a film's etch rate.", "cluster_smiles": "[OH][Zr:1]([OH])([OH])[NH2:2]", "etchant_smiles": "[ClH:3]", "numbered_atoms": "1 is the centre, 2 leaves it, and 3 or an atom like it attacks. Protons on N, O, S and halogens are free to move, so the names are of the starting forms.", "total_charge": 0, "method": {"search": "A learned potential (OrbMol-v2), with a correction for the solvent that we fitted to DFT, searched at random for the complexes, intermediates and saddles, with protons passing directly or by way of the other molecules. It kept only paths on which the named etchant breaks the named bond, though a water may bind the centre too, and which leave the cluster's other bonds whole. So an attack by another of the molecules, on another bond or on a capping group may be faster. Most of that search ran on a quicker network that we taught to copy the potential, which then refined the lowest. A second search tried more of the waters on each metal, and other ways of sharing them and their protons, at the minima and saddles of the likelier paths, and a third did so again at those that then seemed to decide the barrier. DFT converged those that seemed clearly lower, and ωB97M-V chose among them. B3LYP-D4 binds each of a metal's ligands about 10 kJ/mol more weakly than ωB97M-V. That, and its liking for H₃O⁺, were then allowed for in choosing those forms, the paths and the side wells. All structures are closed shells, so no path by way of radicals, or of the solid's own electrons and holes, was searched.", "structures_and_vibrations": "B3LYP-D4 in PySCF, in a C-PCM continuum of water with SMD's radii (but at least 2 Å for metals), then converged the lowest candidates, followed each saddle downhill to both its ends by relaxations in short steps, and gave the vibrations, by differences of its forces. Its basis is def2-SVP on H to F, and def2-TZVP on heavier atoms without the main groups' f functions, with diffuse functions on N, chalcogens and halogens. Every structure, vibration and energy here is from DFT or beyond. ", "energies": "Final energies are single points by PySCF, in the def2-TZVPD basis with density fitting, in SMD's continuum of water at 25 °C, with SMD18's radii for Br and I and at least 2 Å for each metal. Elements past Kr have def2's scalar-relativistic core potentials, and there is no other relativity, no spin–orbit coupling and no counterpoise correction. The second continuum is C-PCM, with 1.2 times the van der Waals radii (1.32 Å for H, and at least 2.4 Å for metals) and no surface tensions. The values in a vacuum are on the same structures. There most ions with two or more negative charges don't bind their last electrons, which only the basis holds in. CCSD(T) is a composite estimate of its basis limit in a vacuum, with ωB97M-V's solvation energy added: Hartree–Fock in quadruple zeta, MP2's correlation extrapolated from triple and quadruple zeta (both by PySCF), and Psi4's DLPNO-CCSD(T) less its local MP2 in triple zeta, with its normal cut-offs, but for a tight one on pairs and looser ones on triples. The bases are jun-cc-pV(n+d)Z for H, B to F and Al to Cl, cc-pwCVnZ for the d block, and aug-cc-pwCVnZ less its highest diffuse shell for the heavier p block, with core potentials from Cu on. The d block's outer cores and the heavier p block's d shells are correlated, and other cores are frozen. On 14 small reactions of ours, the local approximation was 0.014 eV (0.6% of their mean size) from canonical CCSD(T) on average, and at most 0.04 eV (3%), and bound every complex a little too weakly.", "charges_and_bond_orders": "Charges, Wiberg's bond orders (both in intrinsic atomic orbitals) and frontier levels are ωB97M-V's in SMD. Atoms are numbered by their lines in that point's own structure, and angles are in degrees.", "free_energies": "A free energy adds to each method's energy the zero-point and thermal terms of a rigid rotor and harmonic oscillator, with Grimme's free-rotor entropy for soft modes, at 1 mol/L. Each state is the lowest arrangement that was found for it, with no symmetry number or entropy of conformers, so values are for one bond. Changes of conformer and of hydrogen bonds, the moves of protons away from an intermediate's centre or within the reactants' and products' complexes, and a metal's uptake of water are all taken to be fast.", "barriers_and_rates": "The barrier is the largest rise in free energy along the path, from the separate reactants, their complex, or any intermediate that is reached before that rise's top. B3LYP-D4, with estimated thermal terms, judges which minima off the path are so reached. But where such a minimum seemed deep enough to raise the barrier, and its way in lay within about 30 kJ/mol of that top, ωB97M-V at 25 °C settles it for all methods. Every method's barrier is along the path that is lowest by ωB97M-V, which needn't be its own lowest. Rates are Eyring's, with no tunnelling or recrossing. The continuum is that of pure water at 25 °C at every temperature, which is a rough stand-in for a hot or concentrated bath, and its own entropy is counted in the energy. Bringing molecules together costs a gas's entropy here, so a barrier from the separate reactants probably grows too fast with temperature, by roughly 15 kJ/mol in 100 K, and these rates give no reliable activation energy."}, "known_errors": "These calculations missed their check against measurements, in every method. On 31 measured rates of molecules in water, ωB97M-V's barriers are 13 kJ/mol (17%) off on average, which is over a hundredfold in rate. It orders 49 of 53 clearly different pairs of molecules' rates rightly, but its differences are about as far off as the measured ones are large. Against 19 etch rates of Si, Ge and their compounds, each taken as one site's barrier, it's 27 kJ/mol (30%) off, and orders only 16 of 21 clear pairs rightly, so it doesn't predict selectivities. Its 22 activation energies are 30 kJ/mol (51%) too low on average. No molecule tested an oxidation, fluoride's attack on Si, or any bond of Si or Ge but Si–O, and nothing tested HfO₂, ZrO₂, a low-k film or any III–V compound but AlN. For metals, ωB97M-V's barriers are 15 kJ/mol (29%) too low on average for eight exchanges on dissolved Al and Ga. Against nine etch rates of metals' oxides they are 44 (54%) too low, and order only 8 of 14 clear pairs rightly. In our own tests, three new searches in place of the one, with an earlier and less thorough way of following them up, moved 102 barriers by 4 kJ/mol (6%) on average, 13 of them by over 10, and by at most 26. Converging and vibrating the structures again in a triple-zeta basis on every atom moved 21 smaller cases' barriers by 1.2 kJ/mol (1.4%) on average, and by at most 4. The forces leave out the grid's response. Adding it, on a finer grid, moved 34 structures' free energies by 0.3 kJ/mol on average (0.4% of a typical barrier), and by at most 3.", "separate_reactants": {"about": "The zero of every level is the cluster alone at 1 mol/L, and the etchant together with its waters at 1 mol/L, each in the continuum. That leaves out the coming together of Cl⁻ and H₃O⁺ from a dilute bath, whose free energy is +22 kJ/mol by ωB97M-V at 1 mol/L, from three waters round each. The cluster's form has NH₃(Zr) and O(Zr) in place of the named form's NH₂(Zr) and OH(Zr), since none was found that is clearly lower by ωB97M-V. Its metal has taken up no more water there, so the other levels include any that it then binds.", "cluster": {"centre": "Zr2", "centre's_charge": 1.72, "centre's_neighbours": [{"atoms": "Zr2–N1", "group": "NH₃, which leaves", "length_ang": 2.323, "bond_order": 0.39, "charge": -0.81, "hydrogen_bonds_accepted": 0}, {"atoms": "Zr2–O3", "group": "OH", "length_ang": 2.021, "bond_order": 0.81, "charge": -0.9, "hydrogen_bonds_accepted": 0, "angle_from_the_leaving_atom": 111}, {"atoms": "Zr2–O4", "group": "O", "length_ang": 1.826, "bond_order": 1.63, "charge": -0.95, "hydrogen_bonds_accepted": 0, "angle_from_the_leaving_atom": 104}, {"atoms": "Zr2–O5", "group": "OH", "length_ang": 2.02, "bond_order": 0.81, "charge": -0.9, "hydrogen_bonds_accepted": 0, "angle_from_the_leaving_atom": 111}], "highest_filled_eV": -10.44, "lowest_empty_eV": 0.612}, "etchant_with_its_waters": {"molecules": "Cl⁻ + H₃O⁺ + 2 H₂O", "highest_filled_eV": -9.665}}, "mechanism": "binding first: the metal takes a new group, beside its waters or in place of one, and the bond breaks afterwards", "lowest_path_found": [{"point": "the reactants' complex", "molecules": "ZrH₁₀NO₅⁺ + Cl⁻ + H₂O", "free_energy_at_25_C_kJ_per_mol": {"ωB97M-V": -145.4, "PBE0-D3(BJ)": -124.4, "r²SCAN-D4": -131.4, "LC-ωPBE-D3(BJ)": -141.2, "ωB97M-V in C-PCM": -180.4}, "energy_without_thermal_terms_by_ωB97M-V_kJ_per_mol": -194.5, "centre": "Zr2", "centre's_charge": 1.72, "centre's_neighbours": [{"atoms": "Zr2–N5", "group": "NH₃, which leaves", "length_ang": 2.382, "bond_order": 0.34, "charge": -0.81, "hydrogen_bonds_accepted": 0}, {"atoms": "Zr2–O1", "group": "OH", "length_ang": 1.995, "bond_order": 0.88, "charge": -0.85, "hydrogen_bonds_accepted": 0, "angle_from_the_leaving_atom": 87}, {"atoms": "Zr2–O3", "group": "OH₂", "length_ang": 2.3, "bond_order": 0.32, "charge": -0.71, "hydrogen_bonds_accepted": 0, "angle_from_the_leaving_atom": 77}, {"atoms": "Zr2–O4", "group": "OH", "length_ang": 1.984, "bond_order": 0.92, "charge": -0.83, "hydrogen_bonds_accepted": 0, "angle_from_the_leaving_atom": 93}, {"atoms": "Zr2–O8", "group": "OH", "length_ang": 1.997, "bond_order": 0.88, "charge": -0.86, "hydrogen_bonds_accepted": 0, "angle_from_the_leaving_atom": 159}, {"atoms": "Zr2–O9", "group": "OH₂", "length_ang": 2.313, "bond_order": 0.3, "charge": -0.73, "hydrogen_bonds_accepted": 0, "angle_from_the_leaving_atom": 79}]}, {"point": "saddle 1", "what": "Between the two ends of its descents, Zr2–Cl6 forms.", "unstable_mode_per_cm": "52i", "that_mode_mostly_changes": ["Zr2–Cl6"], "free_energy_at_25_C_kJ_per_mol": {"ωB97M-V": -108.8, "PBE0-D3(BJ)": -85.4, "r²SCAN-D4": -94.7, "LC-ωPBE-D3(BJ)": -102.0, "ωB97M-V in C-PCM": -145.1}, "energy_without_thermal_terms_by_ωB97M-V_kJ_per_mol": -168.1, "centre": "Zr2", "centre's_charge": 1.72, "centre's_neighbours": [{"atoms": "Zr2–N5", "group": "NH₃, which leaves", "length_ang": 2.345, "bond_order": 0.39, "charge": -0.78, "hydrogen_bonds_accepted": 0}, {"atoms": "Zr2–O1", "group": "OH", "length_ang": 2.033, "bond_order": 0.78, "charge": -0.83, "hydrogen_bonds_accepted": 1, "angle_from_the_leaving_atom": 83}, {"atoms": "Zr2–O3", "group": "OH₂", "length_ang": 2.279, "bond_order": 0.36, "charge": -0.7, "hydrogen_bonds_accepted": 0, "angle_from_the_leaving_atom": 162}, {"atoms": "Zr2–O4", "group": "OH", "length_ang": 1.997, "bond_order": 0.86, "charge": -0.86, "hydrogen_bonds_accepted": 0, "angle_from_the_leaving_atom": 84}, {"atoms": "Zr2–Cl6", "group": "Cl", "length_ang": 3.393, "bond_order": 0.13, "charge": -0.79, "hydrogen_bonds_accepted": 1, "angle_from_the_leaving_atom": 67}, {"atoms": "Zr2–O8", "group": "OH", "length_ang": 2.004, "bond_order": 0.84, "charge": -0.87, "hydrogen_bonds_accepted": 0, "angle_from_the_leaving_atom": 84}, {"atoms": "Zr2–O9", "group": "OH₂", "length_ang": 2.373, "bond_order": 0.28, "charge": -0.73, "hydrogen_bonds_accepted": 0, "angle_from_the_leaving_atom": 127}]}, {"point": "intermediate 1", "what": "an intermediate with the bond whole, and a new group other than water on the metal", "molecules": "ZrH₈NO₄Cl + 2 H₂O", "free_energy_at_25_C_kJ_per_mol": {"ωB97M-V": -143.5, "PBE0-D3(BJ)": -122.9, "r²SCAN-D4": -128.9, "LC-ωPBE-D3(BJ)": -141.2, "ωB97M-V in C-PCM": -183.2}, "energy_without_thermal_terms_by_ωB97M-V_kJ_per_mol": -195.6, "centre": "Zr2", "centre's_charge": 1.62, "centre's_neighbours": [{"atoms": "Zr2–N5", "group": "NH₃, which leaves", "length_ang": 2.394, "bond_order": 0.33, "charge": -0.8, "hydrogen_bonds_accepted": 0}, {"atoms": "Zr2–O1", "group": "OH₂", "length_ang": 2.298, "bond_order": 0.32, "charge": -0.73, "hydrogen_bonds_accepted": 0, "angle_from_the_leaving_atom": 79}, {"atoms": "Zr2–O3", "group": "OH", "length_ang": 2.041, "bond_order": 0.76, "charge": -0.83, "hydrogen_bonds_accepted": 1, "angle_from_the_leaving_atom": 170}, {"atoms": "Zr2–O4", "group": "OH", "length_ang": 1.982, "bond_order": 0.92, "charge": -0.83, "hydrogen_bonds_accepted": 0, "angle_from_the_leaving_atom": 85}, {"atoms": "Zr2–Cl6", "group": "Cl", "length_ang": 2.579, "bond_order": 0.57, "charge": -0.62, "hydrogen_bonds_accepted": 0, "angle_from_the_leaving_atom": 81}, {"atoms": "Zr2–O8", "group": "OH", "length_ang": 2.0, "bond_order": 0.86, "charge": -0.85, "hydrogen_bonds_accepted": 0, "angle_from_the_leaving_atom": 90}]}, {"point": "saddle 2", "what": "Between the two ends of its descents, Zr2–O8 forms and Zr2–N5 breaks.", "unstable_mode_per_cm": "168i", "that_mode_mostly_changes": ["Zr2–N5"], "free_energy_at_25_C_kJ_per_mol": {"ωB97M-V": -94.7, "PBE0-D3(BJ)": -68.4, "r²SCAN-D4": -81.1, "LC-ωPBE-D3(BJ)": -86.8, "ωB97M-V in C-PCM": -135.2}, "energy_without_thermal_terms_by_ωB97M-V_kJ_per_mol": -149.7, "centre": "Zr2", "centre's_charge": 1.62, "centre's_neighbours": [{"atoms": "Zr2–N5", "group": "NH₃, which leaves", "length_ang": 2.975, "bond_order": 0.12, "charge": -0.84, "hydrogen_bonds_accepted": 1}, {"atoms": "Zr2–O1", "group": "OH", "length_ang": 2.043, "bond_order": 0.77, "charge": -0.82, "hydrogen_bonds_accepted": 1, "angle_from_the_leaving_atom": 155}, {"atoms": "Zr2–O3", "group": "OH", "length_ang": 2.004, "bond_order": 0.86, "charge": -0.85, "hydrogen_bonds_accepted": 0, "angle_from_the_leaving_atom": 67}, {"atoms": "Zr2–O4", "group": "OH", "length_ang": 2.006, "bond_order": 0.83, "charge": -0.86, "hydrogen_bonds_accepted": 0, "angle_from_the_leaving_atom": 82}, {"atoms": "Zr2–Cl6", "group": "Cl", "length_ang": 2.559, "bond_order": 0.6, "charge": -0.6, "hydrogen_bonds_accepted": 0, "angle_from_the_leaving_atom": 83}, {"atoms": "Zr2–O7", "group": "OH₂", "length_ang": 2.339, "bond_order": 0.3, "charge": -0.72, "hydrogen_bonds_accepted": 0, "angle_from_the_leaving_atom": 130}, {"atoms": "Zr2–O8", "group": "OH₂", "length_ang": 2.381, "bond_order": 0.27, "charge": -0.72, "hydrogen_bonds_accepted": 0, "angle_from_the_leaving_atom": 61}]}, {"point": "the products' complex", "molecules": "ZrH₆O₅Cl⁻ + NH₄⁺ + H₂O", "free_energy_at_25_C_kJ_per_mol": {"ωB97M-V": -137.0, "PBE0-D3(BJ)": -116.8, "r²SCAN-D4": -126.7, "LC-ωPBE-D3(BJ)": -133.6, "ωB97M-V in C-PCM": -179.5}, "energy_without_thermal_terms_by_ωB97M-V_kJ_per_mol": -190.1, "centre": "Zr2", "centre's_charge": 1.63, "centre's_neighbours": [{"atoms": "Zr2–N5", "group": "NH₄, which leaves", "length_ang": 4.21, "bond_order": 0, "charge": -0.62, "hydrogen_bonds_accepted": 0}, {"atoms": "Zr2–O1", "group": "OH", "length_ang": 2.009, "bond_order": 0.85, "charge": -0.87, "hydrogen_bonds_accepted": 0}, {"atoms": "Zr2–O3", "group": "OH₂", "length_ang": 2.397, "bond_order": 0.26, "charge": -0.73, "hydrogen_bonds_accepted": 0}, {"atoms": "Zr2–O4", "group": "OH", "length_ang": 2.105, "bond_order": 0.61, "charge": -0.89, "hydrogen_bonds_accepted": 1}, {"atoms": "Zr2–Cl6", "group": "Cl", "length_ang": 2.62, "bond_order": 0.53, "charge": -0.65, "hydrogen_bonds_accepted": 0}, {"atoms": "Zr2–O8", "group": "OH", "length_ang": 2.073, "bond_order": 0.66, "charge": -0.86, "hydrogen_bonds_accepted": 1}, {"atoms": "Zr2–O9", "group": "OH", "length_ang": 2.017, "bond_order": 0.84, "charge": -0.87, "hydrogen_bonds_accepted": 0}]}], "barrier": {"at_25_C_kJ_per_mol": {"ωB97M-V": 50.7, "PBE0-D3(BJ)": 55.9, "r²SCAN-D4": 50.3, "LC-ωPBE-D3(BJ)": 54.5, "ωB97M-V in C-PCM": 48.0}, "range_over_the_methods_kJ_per_mol": 7.9, "that_range_as_percent_of_ωB97M-V's_barrier": 16, "by_ωB97M-V_it_runs": "from the reactants' complex to saddle 2", "its_parts_by_ωB97M-V_kJ_per_mol": {"energy_in_a_vacuum": -17.6, "the_continuum": 62.4, "zero_point_energy": 2.2, "thermal_enthalpy": -2.4, "minus_T_times_entropy": 6.1}, "the_same_rise_by_the_structures'_B3LYP-D4_kJ_per_mol": 62.7}, "rates": [{"celsius": 25, "barrier_by_ωB97M-V_kJ_per_mol": 50.7, "log10_of_the_rate_per_second_with_1_mol_per_L_of_etchant_with_its_parts_together": {"ωB97M-V": 3.9, "PBE0-D3(BJ)": 3.0, "r²SCAN-D4": 4.0, "LC-ωPBE-D3(BJ)": 3.3, "ωB97M-V in C-PCM": 4.4}}, {"celsius": 80, "barrier_by_ωB97M-V_kJ_per_mol": 51.6, "log10_of_the_rate_per_second_with_1_mol_per_L_of_etchant_with_its_parts_together": {"ωB97M-V": 5.2, "PBE0-D3(BJ)": 4.5, "r²SCAN-D4": 5.3, "LC-ωPBE-D3(BJ)": 4.7, "ωB97M-V in C-PCM": 5.7}}], "net_reaction": {"about": "That bond's reaction with the neutral reagent, between separate molecules in the continuum with no explicit water, each at 1 mol/L but for water, which is pure. The form of [NH2][Zr]([OH])([OH])[OH] that is used has NH₃(Zr) and O(Zr) in place of the named form's NH₂(Zr) and OH(Zr), since none was found that is clearly lower by ωB97M-V. Against eight measured equilibria, ωB97M-V's net reactions are 28 kJ/mol (109%) too favourable for the four in which HF replaces a borate's OH, and 6 (47%) off on average for the rest.", "smiles": "Cl + [NH2][Zr]([OH])([OH])[OH] >> N + [OH][Zr]([OH])([OH])[Cl]", "free_energy_at_25_C_kJ_per_mol": {"ωB97M-V": -107.2, "PBE0-D3(BJ)": -105.8, "r²SCAN-D4": -105.4, "LC-ωPBE-D3(BJ)": -103.6, "CCSD(T)": -89.4, "ωB97M-V in C-PCM": -119.5}, "energy_without_thermal_terms_by_ωB97M-V_kJ_per_mol": -101.1}, "starts_in_the_search": 10046, "series": ["M(OH)₃–NH₂, in which what changes is the element M", "Zr(OH)₃–NH₂ with each etchant"], "structures_ang": {"the separate cluster": ["N -1.681 -0.225 0.005", "Zr 0.607 0.172 0.065", "O 1.585 -1.410 0.855", "O 0.767 1.619 1.166", "O 1.312 0.626 -1.773", "H -2.062 -0.425 0.936", "H -2.203 0.583 -0.354", "H 1.989 -1.422 1.735", "H -1.929 -1.023 -0.591", "H 1.614 1.505 -2.043"], "the reactants' complex": ["O 0.566 1.964 2.197", "Zr -0.234 0.477 1.134", "O 1.307 0.621 -0.567", "O -1.937 0.261 2.128", "N -1.150 2.151 -0.291", "Cl 3.109 -1.850 -0.523", "O 0.319 -2.615 -1.714", "O 0.888 -1.079 1.691", "O -1.216 -0.818 -0.512", "H 1.952 -0.138 -0.632", "H 1.072 0.856 -1.479", "H -2.733 -0.271 1.995", "H -0.445 2.772 -0.698", "H -1.789 2.751 0.239", "H -1.690 1.766 -1.071", "H 1.239 -2.436 -1.402", "H 1.461 2.327 2.248", "H 0.352 -2.498 -2.676", "H 1.622 -1.480 1.185", "H -2.042 -1.263 -0.266", "H -0.651 -1.500 -0.985"], "saddle 1": ["O -1.873 -0.183 -0.030", "Zr 0.122 0.205 -0.014", "O -0.023 -1.505 1.486", "O 0.325 1.808 1.160", "N -0.454 1.796 -1.637", "Cl 2.803 1.964 -1.125", "O -2.410 -2.581 1.035", "O 0.811 -0.833 -1.584", "O 2.294 -0.217 0.844", "H -0.850 -2.062 1.455", "H 0.727 -2.091 1.673", "H 1.000 2.499 1.112", "H 0.407 2.278 -1.921", "H -0.866 1.385 -2.478", "H -1.104 2.509 -1.297", "H -2.452 -1.692 0.592", "H -2.502 0.534 0.139", "H -3.040 -2.534 1.771", "H 1.620 -0.654 -2.083", "H 2.803 0.455 0.318", "H 2.663 -1.078 0.586"], "intermediate 1": ["O 0.247 -1.354 0.609", "Zr 0.420 0.933 0.465", "O 1.174 0.909 -1.432", "O 0.477 2.870 0.876", "N -0.150 0.671 2.775", "Cl 2.757 0.335 1.380", "O -0.359 -0.484 -3.158", "O -1.506 0.753 -0.044", "O -1.128 -2.381 -1.387", "H 1.061 -1.870 0.718", "H 2.109 0.928 -1.677", "H 0.442 3.465 1.636", "H -1.083 1.041 2.978", "H -0.156 -0.309 3.070", "H 0.499 1.158 3.398", "H 0.251 0.045 -2.574", "H 0.200 -0.817 -3.877", "H -1.970 -0.063 -0.277", "H -0.292 -1.794 -0.118", "H -0.906 -1.721 -2.097", "H -2.087 -2.316 -1.264"], "saddle 2": ["O 2.023 0.195 0.788", "Zr 0.264 -0.218 -0.166", "O 1.347 -1.083 -1.614", "O -0.108 1.474 -1.177", "N -1.428 -1.378 -2.320", "Cl -0.233 -2.453 0.979", "O -0.341 0.819 1.842", "O -2.106 -0.101 0.037", "O 1.938 1.739 2.942", "H 2.843 -0.122 0.384", "H 2.234 -1.452 -1.506", "H -0.933 1.980 -1.167", "H -2.382 -1.440 -2.690", "H -1.089 -2.340 -2.245", "H -0.870 -0.926 -3.047", "H -1.130 1.382 1.835", "H 0.361 1.295 2.359", "H -2.254 -0.566 -0.820", "H -2.497 -0.669 0.721", "H 2.166 2.656 2.725", "H 2.195 1.206 2.140"], "the products' complex": ["O 1.737 2.346 -1.688", "Zr 0.221 1.438 -0.732", "O -1.649 0.496 0.434", "O 1.301 0.619 0.877", "N 0.202 -2.736 -0.181", "Cl -0.204 3.435 0.909", "O -0.239 -1.123 2.090", "O 0.347 -0.442 -1.596", "O -1.234 2.127 -1.946", "H -1.352 -0.109 1.159", "H -2.250 1.135 0.847", "H 1.646 1.234 1.540", "H 1.075 -3.273 -0.211", "H 0.277 -1.868 -0.798", "H -0.568 -3.332 -0.499", "H 0.021 -2.410 0.790", "H 2.672 2.298 -1.444", "H -0.201 -1.106 3.057", "H -0.073 -0.566 -2.460", "H 0.454 -0.472 1.755", "H -2.181 2.309 -1.904"]}, "run_times": ["search by a learned potential (OrbMol-v2) plus a model of solvation, 8 runs (10 to 21 atoms): 28 to 1,168 s each on 16 vCPUs (AMD EPYC, Intel Xeon).", "convergence of saddles, with the descents to their ends, by B3LYP-D4 in C-PCM water, in PySCF, 3 runs (21 atoms): 592 to 1,029 s each on 8 vCPUs (AMD EPYC).", "relaxation of the lowest candidates by B3LYP-D4 in C-PCM water, in PySCF, 3 runs (21 atoms): 285 to 370 s each on 8 vCPUs (AMD EPYC, Intel Xeon).", "vibrations by B3LYP-D4 in C-PCM water, in PySCF, 6 runs (21 atoms): 411 to 570 s each on 16 vCPUs (AMD EPYC, Intel Xeon).", "def2-TZVPD single points in PySCF, in four functionals in SMD water, and in ωB97M-V also in C-PCM and a vacuum, 11 runs (2 to 21 atoms): 9 to 622 s each on 4 vCPUs (AMD EPYC, Intel Xeon).", "search by a learned potential (OrbMol-v2) plus a model of solvation, 4 runs (2 to 10 atoms): 9 to 226 s each on 4 vCPUs (AMD EPYC).", "relaxation of the lowest candidates by B3LYP-D4 in C-PCM water, in PySCF, 5 runs (2 to 11 atoms): 16 to 324 s each on 4 vCPUs (AMD EPYC, Intel Xeon).", "vibrations by B3LYP-D4 in C-PCM water, in PySCF, 5 runs (2 to 11 atoms): 7 to 170 s each on 4 vCPUs (AMD EPYC)."]}